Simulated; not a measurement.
{"formula": "CsFeAsF6", "space_group": "C2", "property": "relaxed structure and formation energy", "method": {"name": "r²SCAN+U (U = 2.5 eV on Fe)", "program": "dft", "known_error": "On oxides and halides with a U in our tests, it missed measured formation enthalpies by 0.03 eV per atom and volumes by 1% on average. Its competing phases and elements may have used any of our builds. Put on one zero, their energies agreed within 0.13 meV per atom in nine of ten, but about one magnetic run in fifty ended in another state."}, "notes": ["A learned potential took the relaxation's first steps, and DFT finished it. No distortion of lower symmetry was looked for, except any that an order of spins or orbitals brings, so the crystal may be unstable against one.", "The hull is built from a list of measured and predicted phases of these elements, in the same method. Most of those were relaxed by a learned potential and then loosely by DFT, which in a few left the potential's cell as it was.", "The energies of the metals with a U, and of O₂, F₂ and Cl₂, each have a shift that is fitted to measured formation enthalpies.", "In our tests on fluorides of Cr and Co, the method favoured the metal's higher valence by about 0.2 eV per metal atom, which bears on the energy above the hull.", "A label such as F1 counts that element's sites, in the structure's order.", "The formation energy is relative to bcc Cs, Fe's fitted energy, black As (not its usual form) and F₂'s fitted energy.", "Our list of phases has no other structure of this formula, so none was compared.", "In our tests on five chlorides and bromides, the gap in r²SCAN with a U was up to 1.5 eV too narrow. We have tested no fluoride, whose gap may be several eV too narrow.", "r²SCAN+U can choose the wrong magnetic order, or give one to a crystal that really has none."], "caution": "Some of these results are doubtful; see the notes after them.", "values": {"formation_energy_eV_per_atom": -2.474, "energy_above_hull_meV_per_atom": 118, "band_gap_eV": 3.5, "gap_is_direct": false, "least_direct_gap_eV": 3.55, "density_g_per_cm3": 3.67, "volume_Å3_per_atom": 18.98, "magnetic_order": "ferromagnetic", "kind_of_order_is_decided_in_this_method": false, "net_moment_μB_per_formula_unit": 4.0, "dimensions_of_bonding": 3, "is_polar": true, "nearest_neighbours_Å": {"As–F": 1.81, "Fe–F": 1.92, "Cs–F": 2.95}, "neighbours": {"Cs": "8 F at 2.95 to 3.43 Å [2 more F at 4.00 Å]", "Fe": "6 F (2 at 1.92, 2 at 2.18 and 2 at 2.27 Å, the nearest two 174° apart)", "As": "4 F (2 at 1.81 and 2 at 1.98 Å)", "F1": "1 As at 1.81 Å, 1 Fe at 2.27 Å (As–F–Fe 105°) and 1 Cs at 3.13 Å", "F2": "1 As at 1.98 Å, 1 Fe at 2.18 Å (As–F–Fe 105°) and 1 Cs at 2.95 Å", "F3": "1 Fe at 1.92 Å and 2 Cs at 3.09 and 3.43 Å"}, "lowest_mixture_of_other_formulas": [{"formula": "CsFe2F6", "space_group": "Pnma", "share_of_atoms": 0.5, "formation_energy_eV_per_atom": -2.766, "structure_is_from": "the Materials Project"}, {"formula": "CsAsF4", "space_group": "P2_1", "share_of_atoms": 0.259, "formation_energy_eV_per_atom": -2.595, "structure_is_from": "the Materials Project"}, {"formula": "CsAs4F13", "space_group": "I-4", "share_of_atoms": 0.222, "formation_energy_eV_per_atom": -2.411, "structure_is_from": "the Materials Project"}, {"formula": "As", "share_of_atoms": 0.018}], "energy_above_that_mixture_meV_per_atom": 118}, "structure": {"cell": {"a": 6.129, "b": 8.924, "c": 6.25, "beta": 91.88}, "sites": [["Cs", "2a", 0, 0, 0], ["Fe", "2b", 0, 0.686, 0.5], ["As", "2b", 0, 0.3209, 0.5], ["F", "4c", 0.1101, 0.4714, 0.6657], ["F", "4c", 0.2305, 0.8376, 0.6632], ["F", "4c", 0.2074, 0.6978, 0.2777]], "relaxed_in": "r²SCAN+U (U = 2.5 eV on Fe)", "before_relaxation": {"source": "a calculated one from the Alexandria database", "space_group": "C2", "cell": {"a": 5.995, "b": 9.365, "c": 6.398, "beta": 91.39}, "sites": [["Cs", "2a", 0, 0, 0], ["Fe", "2b", 0, 0.6761, 0.5], ["As", "2b", 0, 0.3247, 0.5], ["F", "4c", 0.1176, 0.4789, 0.6641], ["F", "4c", 0.2189, 0.822, 0.6744], ["F", "4c", 0.2459, 0.6911, 0.2985]]}}, "notes_on_the_results": {"notes": ["Another state ties with parallel spins, which are shown by convention.", "The lowest orders that were compared lie within 1 meV per magnetic atom of each other, so in this method the crystal would order only below about 10 K, if at all, unless other pairs of spins couple more strongly.", "Through its 6 F, Fe shares an edge with 1 As, and corners with 2 As. Through its 4 F, As shares an edge with 1 Fe, and corners with 2 Fe. That count leaves out Cs.", "The magnetic order is undecided, since the lowest states are too close to rank with confidence.", "Occupations of the d shells' natural orbitals, out of 1 for each spin, with U = 2.5 eV on Fe: Fe, majority 1.00 × 4, 0.98 and minority 1.00, 0.11, 0.04 × 3.", "The electrons with a U may settle in several states, and this is the lowest that a search found in this cell.", "The band gap runs from the top of the valence bands at the zone-boundary point k = (0, 0, 0.5) in the minority spin to the bottom of the conduction bands at the zone-boundary point k = (0, 0, 0.5) in the other. The least direct gap within one spin lies at the zone-boundary point k = (0, 0, 0.5). Here k is in the reciprocal axes of the conventional cell."]}, "run_times": {"relaxation_and_ground_state": ["The learned potential PET-OMat, first guess at the structure, which DFT may not use (9 atoms): 8 s on 4 vCPUs (AMD EPYC).", "r²SCAN+U single point, 12 runs: from 6 s (9 atoms, 60 k-points, light settings) to 30 s (18 atoms, 30 k-points, spin-polarised, light settings) on 4 vCPUs, summing to 3.1 min.", "r²SCAN+U single point, 4 runs (spin-polarised): from 6 s (18 atoms, 32 k-points, light settings) to 34 s (18 atoms, 108 k-points) on 16 vCPUs, summing to 54 s.", "r²SCAN+U search for the lowest filling of the orbitals, 2 runs (9 atoms, 18 k-points, spin-polarised, light settings): 16 to 18 s each on 4 vCPUs.", "r²SCAN+U relaxation (9 atoms, 48 k-points, spin-polarised, 9 steps): 19 s on 16 vCPUs (Intel Xeon).", "r²SCAN+U single point with band energies, 2 runs (9 atoms, 216 k-points, spin-polarised): 8 s (bands at 26 k-points) and 45 s (bands at 114 k-points) on 16 vCPUs.", "Together these used 49 vCPU-minutes."]}}